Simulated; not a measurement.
{"formula": "CeNi4Cd", "space_group": "F-43m", "property": "relaxed structure and formation energy", "method": {"name": "r²SCAN", "program": "dft", "known_error": "On alloys and other crystals with few anions or none in our tests, it missed measured formation enthalpies by 0.05 eV per atom and volumes by 1.5% on average."}, "notes": ["A learned potential took the relaxation's first steps, and DFT finished it. No distortion of lower symmetry was looked for, except any that an order of spins or orbitals brings, so the crystal may be unstable against one.", "The hull is built from a list of measured and predicted phases of these elements, in the same method. Most of those were relaxed by a learned potential and then loosely by DFT, which in a few left the potential's cell as it was.", "In our tests the cohesive energies of 22 transition metals missed by 0.4 eV per atom on average, and a compound carries its elements' errors in proportion.", "The states at the Fermi level are averaged over about 0.1 eV.", "The formation energy is relative to fcc Ce, ferromagnetic fcc Ni and hcp Cd.", "Our list of phases has no other structure of this formula, so none was compared.", "r²SCAN leaves the 4f electron of trivalent Ce at the Fermi level, which can make an insulator a metal. A partly filled 4f shell has several states in r²SCAN, and a calculation can end in one that is up to 0.1 eV per atom above the lowest."], "caution": "Some of these results are doubtful; see the notes after them.", "structure": {"cell": {"a": 7.007}, "sites": [["Ce", "4a", 0, 0, 0], ["Ni", "16e", 0.6238, 0.6238, 0.6238], ["Cd", "4c", 0.25, 0.25, 0.25]], "relaxed_in": "r²SCAN", "before_relaxation": {"source": "a measured one from the Crystallography Open Database", "space_group": "F-43m", "cell": {"a": 7.069}, "sites": [["Ce", "4a", 0, 0, 0], ["Ni", "16e", 0.6243, 0.6243, 0.6243], ["Cd", "4c", 0.25, 0.25, 0.25]]}}, "values": {"formation_energy_eV_per_atom": -0.308, "energy_above_hull_meV_per_atom": 0, "cohesive_energy_eV_per_atom": 4.25, "band_gap_eV": 0.0, "states_at_fermi_level_per_eV_per_atom": 0.36, "unenhanced_sommerfeld_coefficient_mJ_per_K2_per_mol_of_atoms": 0.86, "density_g_per_cm3": 9.41, "volume_Å3_per_atom": 14.33, "magnetic_order": "ferrimagnetic", "kind_of_order_is_decided_in_this_method": false, "net_moment_μB_per_formula_unit": 0.06, "dimensions_of_bonding": 3, "is_polar": false, "nearest_neighbours_Å": {"Ni–Ni": 2.45, "Ni–Cd": 2.9, "Ce–Ni": 2.91}, "neighbours": {"Ce": "12 Ni at 2.91 Å and 4 Cd at 3.03 Å", "Ni": "6 Ni (3 at 2.45 and 3 at 2.50 Å), 3 Cd at 2.90 Å and 3 Ce at 2.91 Å [icosahedron]", "Cd": "12 Ni at 2.90 Å and 4 Ce at 3.03 Å"}, "lowest_mixture_of_other_formulas": [{"formula": "CeNi5", "space_group": "P6/mmm", "share_of_atoms": 0.8, "formation_energy_eV_per_atom": -0.299, "structure_is_from": "the Materials Project"}, {"formula": "CeCd4", "space_group": "Fm-3m", "share_of_atoms": 0.143, "formation_energy_eV_per_atom": -0.28, "structure_is_by_analogy": true}, {"formula": "CeCd11", "space_group": "Pm-3m", "share_of_atoms": 0.057, "formation_energy_eV_per_atom": -0.183, "structure_is_from": "the Materials Project"}], "energy_above_that_mixture_meV_per_atom": -18}, "measured": ["Measured at an unlisted temperature: a = 7.069 Å (Zeitschrift für Naturforschung B 60, 495, 2005; COD 7222711). The relaxed volume is 2.6% smaller. In the measured cell, the relaxed fractional coordinates put every atom within 0.01 Å of its measured place.", "Measured: volume 14.72 Å³/atom (diffraction)."], "notes_on_the_results": {"notes": ["Its moments are too faint for the states to be ranked, so the kind of order isn't decided.", "The relaxed crystal is itself among the listed phases, one from the Materials Project, and the Materials Project or the COD lists a sample in its space group.", "DFT often gives a metal weak moments that the real one lacks, so this one's may not be real."]}, "run_times": {"relaxation_and_ground_state": ["r²SCAN single point, 6 runs (6 atoms): from 11 s (8×8×8 k-mesh, light settings) to 68 s (1,024 k-points, spin-polarised) on 4 vCPUs (AMD EPYC), summing to 3.3 min.", "r²SCAN relaxation (6 atoms, 432 k-points, spin-polarised, 5 steps): 2.2 min on 4 vCPUs (AMD EPYC).", "r²SCAN single point with band energies (6 atoms, 1,024 k-points, bands at 96 k-points, spin-polarised): 1.7 min on 4 vCPUs (AMD EPYC).", "Together these used 29 vCPU-minutes."]}}